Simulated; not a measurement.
{"material": "amorphous Ge₃₃Ti₂₇Si₂₄Ta₁₆ oxide", "family": "optical oxide films and glasses", "design": {"base": "Ge", "second": "Ti", "second_percent": 27, "third": "Si", "third_percent": 24, "fourth": "Ta", "fourth_percent": 16}, "nominal_atomic_percent": {"Ge": 10.71, "O": 67.53, "Si": 7.79, "Ta": 5.19, "Ti": 8.77}, "method": "One cell of this glass, which learned potentials quenched from the melt and DFT then relaxed. One cell's values scatter about the glass's. Springs kept the hot anions from pairing. So fast a quench leaves more disorder than a real glass has, and the composition may really crystallise or unmix. VASP then calculated the cells in r²SCAN+rVV10 at one k-point, without spin. A cell counts as relaxed if no force is over 0.15 eV/Å. A learned potential proposes how the ions follow a strain or a field, and directions in which it slides are pinned. That can leave one cell's modulus a fifth too high. The moduli are Voigt's averages, an upper bound. Neighbours are counted within 1.32 times the cation's usual distance to its three nearest anions, and their means are over the cations. The mean bond length averages each kind of bond's median. The formation energy is from the elements' crystals and molecules, whose runs had their own cutoff and k-meshes, with no correction. The electrons' responses are plain r²SCAN's. The spectrum is of independent electrons on a finer mesh, with the empty bands raised by HSE06's shift. Tauc's line is fitted where α is 30,000 to 200,000 per cm, and no gap is given where it ends well below the cells' lowest transitions. The index is at 633 nm, from ε∞ in a finite field, with that spectrum's dispersion.", "check_against_measurements": {"summary": "Against measurements on dense films and bulk glasses of oxides and oxynitrides, this method's mean error, and its root-mean-square error in a change, were: density 1% low and 5% (45 cases); Young's modulus 18% low and 21% (29 cases); index 1% high and 3% (34 cases); dielectric constant κ 3% low and 37% (76 cases); Tauc gap 13% low and 23% (31 cases, and 1 with no value). Over amorphous materials of all sorts, they were 1% high and 2% for 50 bond lengths, and 1% high and 13% for 53 coordination numbers. No formation energy or thermal conductivity was compared.", "properties": {"density": {"bar": "met", "least_change_taken_as_resolved": "12%"}, "Young's modulus": {"bar": "missed, with an error in a change of 21% (23% among films), against a bar of 11% and 64% for predicting no change", "least_change_taken_as_resolved": "26%"}, "refractive index": {"bar": "missed, with an error in a change of 4.1% among films, against a bar of 3.5% and 19% for predicting no change", "least_change_taken_as_resolved": "7%"}, "dielectric constant κ": {"bar": "missed, with an error in a change of 37% (45% among films), against a bar of 15% and 90% for predicting no change", "least_change_taken_as_resolved": "57%"}, "Tauc gap": {"bar": "missed, with an error in a change of 23%, against a bar of 9% and 39% for predicting no change", "least_change_taken_as_resolved": "26%"}, "mean bond length": {"bar": "missed, with an error in a change of 2.7% among films, against a bar of 2% and 22% for predicting no change", "least_change_taken_as_resolved": "4%"}, "mean coordination number": {"bar": "missed, with an error in a change of 13% (15% among films), against a bar of 10% and 69% for predicting no change", "least_change_taken_as_resolved": "17%"}}}, "atoms_in_the_cell": {"Ge": 10, "O": 69, "Si": 8, "Ta": 6, "Ti": 9}, "density_g_per_cm3": 4.086, "youngs_modulus_gpa": 47.265, "mean_coordination": 4.606, "mean_bond_length_angstrom": 1.802, "formation_energy_ev_per_atom": -2.668, "bulk_modulus_gpa": 29.716, "shear_modulus_gpa": 19.137, "failures": [], "structure_from_the_learned_potential": {"cubic_cell_side_angstrom": 11.335, "positions_angstrom": {"Ge": [[6.367, 5.74, 4.455], [0.503, 3.374, 3.18], [4.815, 0.82, 9.468], [7.903, 11.009, 2.591], [4.2, 7.737, 8.255], [3.496, 2.092, 1.686], [7.724, 3.425, 10.193], [10.129, 11.04, 5.643], [6.749, 4.061, 7.237], [6.241, 0.946, 0.993]], "O": [[4.469, 2.804, 4.801], [0.016, 8.398, 8.585], [6.27, 0.278, 2.705], [4.617, 3.405, 2.113], [0.813, 9.242, 11.141], [9.201, 0.787, 2.9], [5.835, 5.74, 1.257], [1.342, 6.056, 7.594], [5.75, 7.779, 8.951], [11.069, 10.835, 1.516], [10.464, 5.669, 4.265], [0.373, 3.383, 10.131], [7.951, 6.894, 10.335], [2.262, 2.574, 0.584], [8.168, 9.456, 3.299], [6.371, 10.177, 7.096], [4.003, 5.377, 10.825], [10.79, 1.097, 6.482], [8.426, 4.547, 0.011], [7.302, 9.722, 10.041], [3.977, 6.231, 7.401], [8.439, 0.113, 5.409], [8.141, 0.406, 8.2], [1.511, 1.88, 8.255], [2.177, 1.74, 5.489], [2.678, 4.154, 6.355], [0.631, 7.352, 2.612], [2.907, 8.473, 4.278], [5.2, 4.066, 8.082], [11.063, 4.445, 2.094], [6.975, 4.469, 3.431], [9.982, 5.542, 9.436], [11.296, 4.047, 7.302], [4.837, 7.816, 0.072], [8.62, 1.945, 10.331], [0.27, 3.519, 4.93], [2.276, 3.607, 3.093], [10.011, 10.741, 10.42], [3.992, 8.791, 6.811], [3.312, 6.563, 1.863], [7.777, 11.205, 0.782], [6.002, 3.584, 10.583], [4.575, 5.602, 4.364], [4.077, 10.677, 8.914], [3.718, 2.161, 9.798], [2.578, 4.365, 8.922], [7.179, 2.591, 6.384], [10.128, 6.498, 0.558], [7.897, 4.087, 8.563], [7.072, 2.471, 1.278], [3.182, 10.728, 5.699], [11.07, 10.852, 4.178], [10.168, 9.639, 6.632], [0.317, 1.714, 2.74], [5.416, 0.458, 5.505], [10.719, 7.069, 6.345], [8.88, 6.97, 2.755], [1.009, 0.509, 10.687], [5.423, 1.155, 7.841], [1.069, 6.26, 10.302], [7.129, 8.308, 1.241], [1.828, 5.84, 4.588], [3.275, 0.995, 3.05], [6.298, 0.77, 10.421], [1.335, 8.889, 6.363], [6.822, 5.435, 6.13], [6.594, 7.366, 3.848], [2.874, 8.163, 9.264], [4.496, 0.979, 0.715]], "Si": [[11.219, 8.446, 6.972], [0.075, 10.661, 11.279], [2.76, 9.16, 5.716], [4.44, 6.375, 0.701], [9.152, 5.906, 10.795], [2.733, 5.242, 7.567], [7.66, 7.985, 2.746], [10.771, 0.384, 2.822]], "Ta": [[3.34, 4.226, 4.553], [8.297, 0.069, 10.045], [6.613, 8.134, 10.698], [0.382, 4.943, 9.107], [7.074, 0.698, 6.588], [0.807, 2.365, 6.623]], "Ti": [[4.421, 3.977, 9.72], [6.285, 4.035, 1.798], [3.73, 1.057, 4.763], [0.126, 5.508, 5.632], [1.685, 2.088, 10.199], [1.205, 8.007, 9.873], [4.717, 10.688, 7.095], [2.255, 7.093, 3.255], [10.502, 6.234, 2.374]]}}, "structure_relaxed_by_dft": {"cubic_cell_side_angstrom": 11.322, "positions_angstrom": {"Ge": [[6.379, 5.707, 4.504], [0.6, 3.355, 3.093], [4.827, 0.809, 9.442], [7.882, 11.094, 2.626], [4.17, 7.696, 8.28], [3.525, 2.104, 1.658], [7.633, 3.293, 10.41], [10.144, 11.042, 5.575], [6.741, 4.024, 7.339], [6.261, 1.02, 0.969]], "O": [[4.503, 2.801, 4.787], [11.238, 8.314, 8.528], [6.327, 0.564, 2.752], [4.743, 3.346, 2.042], [0.798, 9.172, 11.083], [9.255, 0.823, 2.835], [5.747, 5.797, 1.252], [1.279, 6.022, 7.633], [5.714, 7.707, 8.993], [11.097, 10.78, 1.482], [10.295, 5.493, 4.257], [0.323, 3.311, 10.113], [7.916, 6.94, 10.348], [2.305, 2.6, 0.531], [8.022, 9.536, 3.366], [6.432, 10.134, 7.035], [3.923, 5.485, 10.753], [10.834, 1.102, 6.402], [8.295, 4.588, 0.117], [7.191, 9.759, 10.061], [3.915, 6.182, 7.436], [8.468, 0.174, 5.339], [8.157, 0.389, 8.176], [1.521, 1.851, 8.221], [2.246, 1.702, 5.464], [2.625, 4.097, 6.398], [0.546, 7.387, 2.666], [2.877, 8.4, 4.313], [5.139, 4.018, 8.091], [11.184, 4.504, 2.063], [6.997, 4.521, 3.373], [9.88, 5.463, 9.467], [11.234, 4.021, 7.242], [4.756, 7.904, 0.13], [8.72, 1.907, 10.35], [0.4, 3.482, 4.854], [2.394, 3.554, 3.025], [9.996, 10.679, 10.405], [4.016, 8.738, 6.82], [3.226, 6.539, 1.866], [7.711, 11.182, 0.802], [5.89, 3.692, 10.645], [4.58, 5.544, 4.432], [4.158, 10.607, 8.912], [3.711, 2.141, 9.737], [2.486, 4.312, 8.954], [7.208, 2.602, 6.412], [10.049, 6.48, 0.597], [7.808, 3.944, 8.725], [7.164, 2.554, 1.037], [3.278, 10.681, 5.655], [11.094, 10.833, 4.12], [10.159, 9.642, 6.566], [0.395, 1.698, 2.646], [5.479, 0.452, 5.473], [10.816, 7.108, 6.156], [8.918, 7.115, 2.848], [1.036, 0.469, 10.647], [5.422, 1.12, 7.791], [0.972, 6.199, 10.301], [7.091, 8.295, 1.297], [1.787, 5.761, 4.539], [3.319, 0.98, 3.013], [6.35, 0.92, 10.347], [1.372, 8.963, 6.429], [6.844, 5.379, 6.179], [6.578, 7.347, 3.906], [2.808, 8.13, 9.238], [4.521, 0.954, 0.675]], "Si": [[11.219, 8.459, 6.915], [0.092, 10.607, 11.231], [2.793, 9.137, 5.735], [4.349, 6.429, 0.685], [9.058, 5.895, 10.813], [2.666, 5.201, 7.606], [7.618, 8.035, 2.816], [10.813, 0.38, 2.761]], "Ta": [[3.315, 4.192, 4.593], [8.296, 0.066, 10.027], [6.552, 8.158, 10.743], [0.299, 4.881, 9.098], [7.116, 0.711, 6.562], [0.866, 2.369, 6.579]], "Ti": [[4.356, 3.996, 9.734], [6.327, 4.126, 1.716], [3.802, 1.044, 4.721], [0.042, 5.44, 5.571], [1.681, 2.07, 10.157], [1.13, 7.931, 9.811], [4.786, 10.647, 7.065], [2.179, 7.068, 3.263], [10.45, 6.241, 2.395]]}}, "run_times": ["melt and quench on the learned potential PET-MAD-S 1.6 (with VASP's single points, to correct its pressure), 6 runs (98 to 102 atoms): 4,420 to 6,278 s each on 4 vCPUs (Intel Xeon).", "r²SCAN+rVV10 relaxation in VASP, 6 runs (98 to 102 atoms): 1,030 to 11,069 s each on 16 vCPUs (AMD EPYC, Intel Xeon).", "r²SCAN response to a field in VASP, 4 runs (98 to 102 atoms): 1,526 to 3,514 s each on 16 vCPUs (AMD EPYC, Intel Xeon).", "r²SCAN+rVV10 force constants in VASP, 4 runs (98 to 102 atoms): 1,141 to 1,921 s each on 16 vCPUs (AMD EPYC, Intel Xeon).", "r²SCAN+rVV10 elastic constants in VASP, 6 runs (98 to 102 atoms): 1,865 to 3,988 s each on 16 vCPUs (AMD EPYC, Intel Xeon).", "HSE06 levels in VASP, 4 runs (98 to 102 atoms): 256 to 348 s each on 16 vCPUs (AMD EPYC, Intel Xeon).", "r²SCAN optical spectrum in VASP, 4 runs (98 to 102 atoms): 557 to 1,030 s each on 16 vCPUs (AMD EPYC, Intel Xeon).", "r²SCAN response to a field in VASP (again, by damped steps, as the Born charges had missed their sum rule), 2 runs (98 atoms): 2,038 to 3,858 s each on 16 vCPUs (Intel Xeon)."]}